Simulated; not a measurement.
{"formula": "TaSeO5", "space_group": "P1", "property": "infrared spectrum", "method": {"name": "r²SCAN, from the harmonic vibrations at Γ and the Born charges", "program": "dft", "known_error": "In our tests of r²SCAN on 200 measured infrared and Raman lines of 41 crystals, half of the frequencies were within 1.6% and nine in ten within 7%, soft ones worst, but no intensity was compared with a measurement."}, "notes": ["By symmetry, the optical modes are 39A, seen in both Raman and infrared spectra.", "Only a few kinds of bond are examined in naming a mode's motion, so it may also stretch others.", "The lines are at their harmonic, transverse frequencies. Stability away from Γ wasn't calculated. Intensities are areas, averaged over directions and for a mole of the formula as it's written. A relative one has the largest as 100. Only the main shares of the kinetic energy are given.", "The values leave out spin–orbit coupling.", "The remaining notes are on the crystal's structure and ground state.", "In a wide-gap oxide of Ti, V, Nb, Ta, Mo or W, the gap in r²SCAN is typically 0 to 15% below the measured edge of absorption, by our tests."], "values": {"infrared_active_lines": 39, "strongest_line_cm-1": 571, "its_intensity_km_per_mol": 1813, "total_intensity_km_per_mol": 8197, "highest_polar_longitudinal_frequency_cm-1": 1001, "lines": [{"frequency_cm-1": 59, "symmetry": "A", "relative_intensity": 1, "raman_active": true, "kinetic_energy": "Ta 47%, O 29%, Se 24%"}, {"frequency_cm-1": 82, "symmetry": "A", "relative_intensity": 0, "raman_active": true, "kinetic_energy": "O 50%, Se 35%, Ta 15%"}, {"frequency_cm-1": 95, "symmetry": "A", "relative_intensity": 0, "raman_active": true, "kinetic_energy": "O 64%, Se 22%"}, {"frequency_cm-1": 99, "symmetry": "A", "relative_intensity": 0, "raman_active": true, "kinetic_energy": "O 62%, Se 31%"}, {"frequency_cm-1": 105, "symmetry": "A", "relative_intensity": 6, "raman_active": true, "kinetic_energy": "Se 37%, Ta 33%, O 30%"}, {"frequency_cm-1": 131, "symmetry": "A", "relative_intensity": 4, "raman_active": true, "kinetic_energy": "O 52%, Ta 35%"}, {"frequency_cm-1": 142, "symmetry": "A", "relative_intensity": 2, "raman_active": true, "kinetic_energy": "O 74%"}, {"frequency_cm-1": 146, "symmetry": "A", "relative_intensity": 2, "raman_active": true, "kinetic_energy": "O 55%, Ta 32%"}, {"frequency_cm-1": 174, "symmetry": "A", "relative_intensity": 3, "raman_active": true, "kinetic_energy": "O 51%, Se 35%"}, {"frequency_cm-1": 184, "symmetry": "A", "relative_intensity": 0, "raman_active": true, "kinetic_energy": "O 50%, Ta 35%, Se 15%"}, {"frequency_cm-1": 187, "symmetry": "A", "relative_intensity": 1, "raman_active": true, "kinetic_energy": "O 84%"}, {"frequency_cm-1": 199, "symmetry": "A", "relative_intensity": 9, "raman_active": true, "kinetic_energy": "O 60%, Ta 30%"}, {"frequency_cm-1": 205, "symmetry": "A", "relative_intensity": 12, "raman_active": true, "kinetic_energy": "O 81%"}, {"frequency_cm-1": 213, "symmetry": "A", "relative_intensity": 8, "raman_active": true, "kinetic_energy": "O 81%"}, {"frequency_cm-1": 257, "symmetry": "A", "relative_intensity": 11, "raman_active": true, "kinetic_energy": "O 86%"}, {"frequency_cm-1": 264, "symmetry": "A", "relative_intensity": 11, "raman_active": true, "kinetic_energy": "O 85%"}, {"frequency_cm-1": 284, "symmetry": "A", "relative_intensity": 9, "raman_active": true, "kinetic_energy": "O 86%"}, {"frequency_cm-1": 305, "symmetry": "A", "relative_intensity": 7, "raman_active": true, "kinetic_energy": "O 73%, Ta 18%"}, {"frequency_cm-1": 316, "symmetry": "A", "relative_intensity": 2, "raman_active": true, "kinetic_energy": "O 85%"}, {"frequency_cm-1": 322, "symmetry": "A", "relative_intensity": 2, "raman_active": true, "kinetic_energy": "O 75%, Ta 20%"}, {"frequency_cm-1": 343, "symmetry": "A", "relative_intensity": 2, "raman_active": true, "kinetic_energy": "O 88%"}, {"frequency_cm-1": 365, "symmetry": "A", "relative_intensity": 2, "raman_active": true, "kinetic_energy": "O 91%"}, {"frequency_cm-1": 387, "symmetry": "A", "relative_intensity": 0, "raman_active": true, "kinetic_energy": "O 70%, Ta 16%"}, {"frequency_cm-1": 392, "symmetry": "A", "relative_intensity": 0, "raman_active": true, "kinetic_energy": "O 72%, Se 20%"}, {"frequency_cm-1": 432, "symmetry": "A", "relative_intensity": 2, "raman_active": true, "kinetic_energy": "O 76%"}, {"frequency_cm-1": 442, "symmetry": "A", "relative_intensity": 5, "raman_active": true, "kinetic_energy": "O 76%, Se 22%"}, {"frequency_cm-1": 461, "symmetry": "A", "relative_intensity": 2, "raman_active": true, "kinetic_energy": "O 79%, Se 16%"}, {"frequency_cm-1": 470, "symmetry": "A", "relative_intensity": 27, "raman_active": true, "kinetic_energy": "O 80%, Se 16%"}, {"frequency_cm-1": 517, "symmetry": "A", "relative_intensity": 23, "raman_active": true, "kinetic_energy": "O 79%, Se 19%"}, {"frequency_cm-1": 571, "symmetry": "A", "relative_intensity": 100, "raman_active": true, "kinetic_energy": "O 96%"}, {"frequency_cm-1": 654, "symmetry": "A", "relative_intensity": 67, "raman_active": true, "kinetic_energy": "O 90%", "motion": "stretches Se–O"}, {"frequency_cm-1": 738, "symmetry": "A", "relative_intensity": 58, "raman_active": true, "kinetic_energy": "O 89%", "motion": "stretches Se–O"}, {"frequency_cm-1": 790, "symmetry": "A", "relative_intensity": 24, "raman_active": true, "kinetic_energy": "O 87%", "motion": "stretches Se–O"}, {"frequency_cm-1": 817, "symmetry": "A", "relative_intensity": 26, "raman_active": true, "kinetic_energy": "O 85%, Se 15%", "motion": "stretches Se–O"}, {"frequency_cm-1": 889, "symmetry": "A", "relative_intensity": 2, "raman_active": true, "kinetic_energy": "O 96%", "motion": "stretches Se–O"}, {"frequency_cm-1": 905, "symmetry": "A", "relative_intensity": 10, "raman_active": true, "kinetic_energy": "O 92%"}, {"frequency_cm-1": 943, "symmetry": "A", "relative_intensity": 4, "raman_active": true, "kinetic_energy": "O 90%", "motion": "stretches Se–O"}, {"frequency_cm-1": 975, "symmetry": "A", "relative_intensity": 3, "raman_active": true, "kinetic_energy": "O 86%", "motion": "stretches Se–O"}, {"frequency_cm-1": 999, "symmetry": "A", "relative_intensity": 0, "raman_active": true, "kinetic_energy": "O 96%"}]}, "structure": {"cell": {"a": 5.283, "b": 6.853, "c": 7.199, "alpha": 104.32, "beta": 111.78, "gamma": 104.52}, "sites": [["Ta", "1a", 0, 0, 0], ["Ta", "1a", 0.4033, 0.5065, 0.5097], ["Se", "1a", 0.4036, 0.1203, 0.7352], ["Se", "1a", 0.5758, 0.8408, 0.2468], ["O", "1a", 0.1109, 0.5727, 0.5155], ["O", "1a", 0.2239, 0.1607, 0.8874], ["O", "1a", 0.229, 0.2152, 0.2868], ["O", "1a", 0.272, 0.833, 0.0527], ["O", "1a", 0.5104, 0.3721, 0.7348], ["O", "1a", 0.4649, 0.6073, 0.276], ["O", "1a", 0.7304, 0.053, 0.4652], ["O", "1a", 0.7217, 0.1501, 0.9455], ["O", "1a", 0.7427, 0.7656, 0.7288], ["O", "1a", 0.789, 0.8129, 0.1313]], "relaxed_in": "r²SCAN", "starting_structure": "a calculated one from the Alexandria database"}, "ground_state": {"method": "r²SCAN", "program": "dft", "energy_above_hull_meV_per_atom": 88, "magnetic_order": "none"}, "notes_on_the_results": {"notes": ["The Born charges, as means over directions and each element's atoms, are 6.56 for Ta, 3.75 for Se and −2.06 for O. A line's dipole needn't follow from the mean Born charges, since their principal values run from 3.22 to 8.66 for Ta, from 1.78 to 4.78 for Se and from −6.53 to −0.61 for O."]}, "run_times": {"this_property": ["r²SCAN DFPT Γ-point phonons, permittivity and Born charges with their ground state (14 atoms, 48 k-points, further k-points of its own for the field's response): 2.9 min on 4 vCPUs (Intel Xeon Platinum 8488C)."]}}